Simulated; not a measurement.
{"formula": "Mg2TiO4", "space_group": "Fd-3m", "property": "quasiparticle band gap", "method": {"name": "G₀W₀ from r²SCAN with the DFT code's correction for the incomplete basis, without phonons or spin–orbit coupling", "program": "The DFT code, with the basis correction from", "known_error": "In our tests on 28 compounds of Ti, V or Cr, G₀W₀ from r²SCAN with the basis correction and the self-energy's diagonal alone missed 9 measured band gaps by 0.3 eV on average (by 6% in the median) and by 0.9 at worst, and was too wide in 7 and too narrow in 2. It lay from 0.27 eV below to 2.61 eV above the 19 measured optical gaps, which excitons can lower, and differed from them by 32% in the median. Spin–orbit coupling was included in 24 of those tests."}, "notes": ["Excitons absorb light below this gap: by some tens of meV in a covalent semiconductor, by up to several tenths of an eV in an oxide, and by 1 to 4 eV where molecular ions or separate groups, such as NO₂⁻ or VO₄³⁻, hold them.", "Coordinates of k are in the reciprocal axes of the conventional cell."], "values": {"band_gap_eV": 7.21, "gap_type": "direct, or nearly so", "valence_top_at": "Γ", "conduction_bottom_at": "Γ", "least_direct_gap_eV": 7.21, "numerical_error_eV": 0.25, "quasiparticle_weight_at_valence_top": 0.77, "quasiparticle_weight_at_conduction_bottom": 0.76, "gap_between_the_same_states_in_r²SCAN_eV": 5.0, "gap_between_the_same_states_with_bare_exchange_eV": 17.8}, "structure": {"origin_choice": 2, "cell": {"a": 8.378}, "sites": [["Mg", "16c", 0, 0, 0], ["Ti", "8b", 0.375, 0.375, 0.375], ["O", "32e", 0.2482, 0.2482, 0.2482]], "relaxed_in": "r²SCAN", "starting_structure": "a calculated one from the Open Quantum Materials Database"}, "ground_state": {"method": "r²SCAN", "program": "dft", "energy_above_hull_meV_per_atom": 0, "band_gap_eV": 5.0, "magnetic_order": "none"}, "notes_on_the_results": {"notes": ["Other k-points, in another valley or along a flat band, lie so near an edge in energy that whether the gap is direct is too close to tell. Taken at face value, the valence band is 0.01 eV lower at X than at Γ, and the conduction band is 0.04 eV higher at a point near k = (0.71, 0, 0) than at Γ.", "On 64 k-points, with the screening and the empty bands cut off at 100 eV, G₀W₀'s gap is an unconverged 7.37 eV between the final edge states. Extrapolating the mesh, from 16 and 64 points, changes that by 0.00 eV. The DFT code's own correction for the incomplete basis, taken from two further runs on that finer mesh, one without it and one with it and with the program's own choice of bands and screening cutoff, changes it by −0.17 eV. The numerical error is about ±0.25 eV, mostly from the basis. The basis's share of that error isn't measured for this crystal, but is taken as 40% of the correction, and at least 0.25 eV.", "The compact d levels of Ti converge very slowly with the basis in GW, so where they form a band edge, the gap rests on the DFT code's correction for that basis, and may be off by a few tenths of an eV. Its accuracy isn't established for Ti, where the error may be larger.", "As is usual, this G₀W₀ takes only the self-energy's diagonal, and linearises the quasiparticle equation. The weights Z are from the runs without the basis correction.", "The DFT code gives the quasiparticle levels and their correction for the basis, and our own scripts extrapolate them in k-points and interpolate them onto a denser mesh of k-points."]}, "run_times": {"this_property": ["G₀W₀@r²SCAN quasiparticle energies with their ground state, 2 runs (14 atoms, 390 bands, 100 eV screening cutoff): 12 s (16 k-points) and 39 s (4×4×4 k-mesh) on 4 vCPUs (AMD EPYC).", "r²SCAN single point with band energies (14 atoms, 4×4×4 k-mesh, bands at 4 k-points): 4 s on 4 vCPUs (AMD EPYC).", "G₀W₀@r²SCAN quasiparticle energies without the basis correction, with their ground state (14 atoms, 4×4×4 k-mesh, 390 bands, 100 eV screening cutoff): 19 s on 4 vCPUs (Intel Xeon).", "G₀W₀@r²SCAN quasiparticle energies with the basis correction, with their ground state (14 atoms, 4×4×4 k-mesh, 283 bands, 100 eV screening cutoff): 20 s on 4 vCPUs (Intel Xeon).", "Together these used 6.3 vCPU-minutes."]}}